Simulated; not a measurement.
{"formula": "BaSrAuAs", "space_group": "F-43m", "property": "surface energy and band edges", "of": {"face": "(1 1 1)", "terminations": ["half a plane of Au, with Ba at 1.12 Å beneath it as cut", "half a plane of Au, with Sr at 1.12 Å beneath it as cut"]}, "method": {"name": "r²SCAN+rVV10 on a slab, with HSE06 for the band edges that are marked so", "program": "dft", "known_error": "In our tests on ten faces, ionisation energies were on average 0.4 eV off in HSE06 and 0.8 in r²SCAN, and up to 1.1 and 1.7 too low (MgO), and seven faces' affinities 0.3 and 0.4 eV off on average, and up to 0.9 and 1.2; the surface energy is untested."}, "notes": ["The cut leaves half of one plane on each side, and a face that ends in a whole plane can have very different values.", "The cut breaks 7.7 Ba–Au (3.36 Å), 7.7 Sr–Au (3.36 Å), 3.8 Ba–As (3.36 Å) and 3.8 Sr–As (3.36 Å) bonds per nm², besides 11.5 Ba–Sr (3.88 Å) contacts, for the two new faces together.", "The slab's two sides differ, so its energy and stress are their means, and any pair of numbers is in the order of the terminations.", "The slab is bare and stoichiometric. A learned potential (PET-OMat) chose its cut and starting positions, from which r²SCAN+rVV10 relaxed it, with its middle held. A reconstruction may have been missed.", "The values leave out spin–orbit coupling."], "caution": "The crystal's structure or ground state is in some doubt; see the notes after the results.", "values": {"mean_surface_energy_J_per_m2": 0.68, "ionisation_energy_eV": [3.03, 3.41], "electron_affinity_eV": [2.26, 2.65], "ionisation_energy_hse06_eV": [2.99, 3.37], "electron_affinity_hse06_eV": [2.14, 2.52], "mean_tensile_surface_stress_averaged_over_directions_N_per_m": 1.1, "outer_atoms_move_out_from_slab_middle_A": [{"Au": -0.12}, {"Au": -0.14}]}, "structure": {"cell": {"a": 7.752}, "sites": [["Ba", "4a", 0, 0, 0], ["Sr", "4b", 0.5, 0.5, 0.5], ["Au", "4c", 0.25, 0.25, 0.25], ["As", "4d", 0.75, 0.75, 0.75]], "relaxed_in": "r²SCAN+rVV10", "starting_structure": "a calculated one from the Alexandria database", "slab": {"atoms": 40, "thickness_A": 22.4, "surface_cell": {"a": 5.48, "b": 9.49, "gamma": 90.0}}}, "ground_state": {"method": "r²SCAN+rVV10", "program": "dft", "energy_above_hull_meV_per_atom": 44, "magnetic_order": "none"}, "notes_on_the_results": {"notes": ["The remaining notes are on the crystal's structure and ground state.", "At its size, the gap in r²SCAN+rVV10 is typically 20 to 40% too narrow, by our tests, and can be under half the real one."]}, "run_times": {"this_property": ["The learned potential PET-OMat, first guess at the structure, which DFT may not use (4 atoms): 11 s on 4 vCPUs (Intel Xeon).", "The learned potential PET-OMat, screening and relaxations of candidate slabs, 3 runs (at most 128 atoms): from 24 s (1 face) to 98 s (9 faces) on 16 vCPUs, summing to 2.8 min.", "r²SCAN+rVV10 relaxation in a fixed cell, 6 runs (cell with vacuum): from 22 s (32 atoms, 15 k-points, 4 steps) to 2.1 min (80 atoms, 6 k-points, 4 steps) on 16 vCPUs, summing to 5.7 min.", "r²SCAN+rVV10 single point, 15 runs: from 11 s (8 atoms, 171 k-points) to 2.0 min (40 atoms, 50 k-points, cell with vacuum) on 16 vCPUs, summing to 12 min.", "r²SCAN+rVV10 single point, 7 runs: from 10 s (4 atoms, 288 k-points) to 30 s (4 atoms, 1,500 k-points) on 4 vCPUs (AMD EPYC), summing to 2.3 min.", "r²SCAN+rVV10 single point with band energies, 3 runs (cell with vacuum): from 60 s (32 atoms, 24 k-points, bands at 22 k-points) to 4.7 min (80 atoms, 9 k-points, bands at 14 k-points) on 16 vCPUs, summing to 7.0 min.", "r²SCAN+rVV10 single point with band energies, 2 runs (4 atoms, bands at 1 k-point): 5 s (5×5×5 k-mesh) and 6 s (6×6×6 k-mesh) on 4 vCPUs (AMD EPYC).", "HSE06 single point with band energies (4 atoms, 5×5×5 k-mesh, bands at 3 k-points): 20 s on 16 vCPUs (AMD EPYC).", "HSE06 single point, 3 runs (cell with vacuum): from 41 s (24 atoms, 9 k-points) to 4.2 min (56 atoms, 4 k-points) on 16 vCPUs, summing to 7.5 min.", "Together these used 9.6 vCPU-hours.", "These runs were for 5 cuts of its faces together."]}}